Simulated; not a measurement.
{"formula": "Ca2ZnP2", "space_group": "Cmc2_1", "property": "electronic permittivity and Born charges", "method": {"name": "HSE06 perturbation theory, with the ions held, on the structure from r²SCAN", "program": "dft", "known_error": "In our tests of HSE06 on 19 crystals without moments, the electronic permittivity was typically 2% from the measured one, and at worst 35% too low."}, "notes": ["The indices and the reflectance, at normal incidence, hold well below the gap and above the vibrations, and the polarisability is by Clausius and Mossotti's relation. A single permittivity is a mean over directions, and the single index and the reflectance follow from the mean electronic permittivity. The principal indices are listed lowest first, and the birefringence is their spread.", "Tensors have x along a and y in the plane of a and b, and a Born tensor is that of the atom at its site's listed position, with a row for each direction of the field. An element's sites are numbered in the structure's order.", "The structure's stability wasn't tested in HSE06.", "The remaining notes are on the crystal's structure and ground state.", "The gap in r²SCAN is typically 20 to 30% too narrow, by our tests."], "caution": "Some of these results are doubtful; see the notes after them.", "structure": {"cell": {"a": 4.064, "b": 15.467, "c": 6.993}, "sites": [["Ca", "4a", 0, 0.0326, 0], ["Ca", "4a", 0, 0.2041, 0.333], ["Zn", "4a", 0, 0.4054, 0.1513], ["P", "4a", 0, 0.1695, 0.7367], ["P", "4a", 0, 0.4379, 0.7944]], "relaxed_in": "r²SCAN", "starting_structure": "a calculated one, made by putting other elements into a structure from the Materials Project or the Crystallography Open Database and relaxing it with the learned potential PET-OMat"}, "values": {"electronic_permittivity": 7.95, "refractive_index": 2.82, "principal_refractive_indices": [2.794, 2.821, 2.842], "birefringence": 0.048, "reflectance_below_the_gap": 0.227, "electronic_polarisability_Å3_per_formula_unit": 18.3, "electronic_permittivity_tensor": [[8.08, 0, 0], [0, 7.81, 0], [0, 0, 7.96]], "born_charges_e": [{"site": "Ca1", "mean": 2.03, "tensor": [[2.24, 0, 0], [0, 1.45, -0.15], [0, -0.14, 2.38]]}, {"site": "Ca2", "mean": 2.42, "tensor": [[2.26, 0, 0], [0, 3.1, -0.51], [0, -0.54, 1.9]]}, {"site": "Zn", "mean": 1.66, "tensor": [[1.89, 0, 0], [0, 1.42, -0.09], [0, 0.25, 1.68]]}, {"site": "P1", "mean": -3.04, "tensor": [[-3.33, 0, 0], [0, -3.12, -0.24], [0, -0.01, -2.67]]}, {"site": "P2", "mean": -3.07, "tensor": [[-3.07, 0, 0], [0, -2.85, 0.48], [0, 0.24, -3.29]]}]}, "ground_state": {"method": "r²SCAN", "program": "dft", "energy_above_hull_meV_per_atom": 0, "magnetic_order": "none"}, "notes_on_the_results": {"notes": ["Those differ slightly, which adds to the error of any difference between the runs, and can by itself fail a check.", "The field's first k-mesh was too coarse, so HSE06's response is from a finer one.", "Where the gap without exact exchange is narrow or closed, as it is here, HSE06's electronic permittivity can be far off."]}, "run_times": {"this_property": ["HSE06 single point (10 atoms, 24 k-points): 15 s on 16 vCPUs (AMD EPYC).", "HSE06 DFPT permittivity and Born charges with their ground state (10 atoms, 24 k-points): 11 min on 16 vCPUs (AMD EPYC).", "r²SCAN DFPT permittivity and Born charges with their ground state (10 atoms, 24 k-points): 88 s on 4 vCPUs (AMD EPYC).", "r²SCAN DFPT permittivity and Born charges with their ground state (10 atoms, 80 k-points, further k-points of its own for the field's response): 36 s on 16 vCPUs (AMD EPYC).", "HSE06 DFPT permittivity and Born charges with their ground state (10 atoms, 80 k-points, further k-points of its own for the field's response): 2.6 min on 32 vCPUs (AMD EPYC).", "Together these used 4.7 vCPU-hours."]}}